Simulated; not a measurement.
{"formula": "HfPt5", "space_group": "Cmmm", "property": "Bader charges", "method": {"name": "r²SCAN, with Bader's analysis of the density", "program": "our DFT code", "known_error": "In our tests on over 100 crystals, our DFT code's and VASP's mean charges of an element differed by 0.01 e in the median, and by about 0.3 e at most, in perchlorates, where our DFT code's match a calculation with all the electrons."}, "notes": ["Sites are numbered by element in the order of the structure's list, and are given only where an element's atoms differ by 0.05 e or more.", "A Bader charge is not an oxidation state: in a salt it's usually smaller, and in an alloy it also counts how the atoms share the space.", "Our own script averages the atoms' charges, and gives any maximum of the density on a bond between two like atoms of a non-metal or metalloid to those atoms.", "Electrons between the atoms, as in an electride, count as an atom's unless the density has a maximum there.", "The values leave out spin–orbit coupling."], "values": {"mean_charges_e": {"Hf": 2.02, "Pt": -0.4}, "charges_of_unlike_sites_e": {"Pt1": -0.54, "Pt2": -0.38, "Pt3": -0.36}, "mean_basin_volumes_Å3": {"Hf": 11.1, "Pt": 16.8}}, "structure": {"cell": {"a": 3.951, "b": 12.014, "c": 4.013}, "sites": [["Hf", "2a", 0, 0, 0], ["Pt", "2c", 0.5, 0, 0.5], ["Pt", "4i", 0, 0.3388, 0], ["Pt", "4j", 0, 0.1675, 0.5]], "relaxed_in": "r²SCAN", "starting_structure": "a calculated one from the Alexandria database"}, "ground_state": {"method": "r²SCAN", "program": "our DFT code", "energy_above_hull_meV_per_atom": 12, "magnetic_order": "none"}, "run_times": {"this_property": ["Our DFT code, r²SCAN single point with Bader charges (6 atoms, 900 k-points): 29 s on 4 vCPUs (AMD EPYC)."]}}